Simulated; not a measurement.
{"formula": "KN5", "space_group": "Pnma", "property": "spin–orbit splittings at the band edges", "method": {"name": "r²SCAN with spin–orbit coupling", "program": "dft", "known_error": "In our tests on 11 semiconductors with no atom heavier than tellurium, r²SCAN's split-off energies were typically 5% under the measured ones (in Carrier and Wei, arXiv:cond-mat/0403409), while its gaps are usually too narrow, and its spin splittings have had only one test against measurement (Sakano et al., arXiv:1205.3005)."}, "notes": ["The bands, and so the gap, were made self-consistent with spin–orbit coupling, with no atom moved.", "The crystal has an inversion, which with time reversal keeps every level twofold, so no band's spins are split.", "Coordinates of k are in the reciprocal axes of the conventional cell.", "The remaining notes are on the crystal's structure and ground state.", "One of its competing phases is an azide, and r²SCAN makes azides too stable beside N₂. So an azide can seem stable though the real one would release energy by giving off N₂.", "The gap in r²SCAN is typically 20 to 30% too narrow, by our tests."], "structure": {"cell": {"a": 7.902, "b": 6.351, "c": 7.333}, "sites": [["K", "4c", 0.0684, 0.25, 0.1545], ["N", "4c", 0.2254, 0.25, 0.5251], ["N", "8d", 0.0935, 0.1462, 0.7622], ["N", "8d", 0.1752, 0.0818, 0.6162]], "relaxed_in": "r²SCAN", "starting_structure": "a measured one from the Crystallography Open Database"}, "values": {"r²SCAN_gap_without_the_coupling_eV": 6.05, "r²SCAN_gap_with_the_coupling_eV": 6.05, "valence_top_at": "Γ", "conduction_bottom_at": "zone-boundary point k = (0, 0.5, 0.5)", "valence_spin_splitting_meV": 0, "valence_spin_splitting_coefficient_α_eV_Å": 0, "conduction_spin_splitting_meV": 0, "conduction_spin_splitting_coefficient_α_eV_Å": 0}, "ground_state": {"method": "r²SCAN", "program": "dft", "energy_above_hull_meV_per_atom": 125, "magnetic_order": "none"}, "notes_on_the_results": {"notes": ["Without the coupling, neither edge is a threefold level that lies clear of the other bands, so no split-off energy is given."]}, "run_times": {"this_property": ["r²SCAN+SOC single point with band energies (24 atoms, 36 k-points, with a search for the band edges over many further k-points): 15 s on 16 vCPUs (AMD EPYC)."]}}